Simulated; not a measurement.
{"series": "Capture at the levels of Ir_Ga in β-Ga₂O₃", "what_changes": "the charge", "about": "These values are gathered from the members' own records, and the series may have further members that aren't given here. A pair of members is compared in the methods that have both. The methods disagree on it if two put it in opposite orders, each by more than any stated margin, and it's otherwise too close to tell if one is within that margin. Signs are counted likewise. A percentage is null where the mean size is within the margin. Agreement between methods doesn't show that they're right.", "quantities": [{"quantity": "the level above the valence band, in eV", "methods_and_checks": ["DFT, in supercells of 120 to 224 sites, with the screened hybrid HSE06, r²SCAN with 1/ε∞ of exact exchange (DD-r²SCAN), the middle-range hybrid HISS and plain r²SCAN. Each has its own band edges and its own curves, along the line between the two charges' minima. A small v is a vacancy. HSE06's levels passed their lab check, missing 55 measured ones, mostly in Si, Ge and GaN, by 0.13 eV on average (10% of the gap), while HISS's and r²SCAN's failed it. HSE06's differences within a host missed by 0.14 eV, nearly their own mean size, its only three in oxides were about 0.4 eV too shallow, and no gate oxide or silicon nitride was checked."], "members": [{"member": "(+2/+1)", "note": "It lies on site 2 of Ga's 2 kinds (6 O at a mean 2.00 Å in the crystal).", "HSE06": 1.07, "DD-r²SCAN": 1.62, "HISS": 1.42, "r²SCAN": 0.5}, {"member": "(+1/0)", "note": "It lies on site 2 of Ga's 2 kinds (6 O at a mean 2.00 Å in the crystal).", "HSE06": 2.32, "DD-r²SCAN": 2.94, "HISS": 2.82, "r²SCAN": 1.65}], "agreement": {"margin": 0.03, "all methods": {"on_each_member's_sign": {"disagree": 0}, "on_each_pair's_order": {"disagree": 0}}, "DD-r²SCAN against HSE06": {"on_each_member's_sign": {"disagree": 0}, "on_each_pair's_order": {"disagree": 0}, "mean_difference": 0.585, "mean_absolute_difference_as_percent_of_the_mean_size": 34.5, "mean_absolute_difference_in_changes_between_members_as_percent_of_their_mean_size": 5.6}, "HISS against HSE06": {"on_each_member's_sign": {"disagree": 0}, "on_each_pair's_order": {"disagree": 0}, "mean_difference": 0.425, "mean_absolute_difference_as_percent_of_the_mean_size": 25.1, "mean_absolute_difference_in_changes_between_members_as_percent_of_their_mean_size": 12.0}, "r²SCAN against HSE06": {"on_each_member's_sign": {"disagree": 0}, "on_each_pair's_order": {"disagree": 0}, "mean_difference": -0.62, "mean_absolute_difference_as_percent_of_the_mean_size": 36.6, "mean_absolute_difference_in_changes_between_members_as_percent_of_their_mean_size": 8.0}}}, {"quantity": "the mean of the two charges' relaxation energies, in eV", "methods_and_checks": ["DFT, in supercells of 120 to 224 sites, with the screened hybrid HSE06, r²SCAN with 1/ε∞ of exact exchange (DD-r²SCAN), the middle-range hybrid HISS and plain r²SCAN. Each has its own band edges and its own curves, along the line between the two charges' minima. A small v is a vacancy. These missed their lab check: 20 in HSE06, mostly in GaN, were too large by 0.17 eV on average (53% of their mean), as an offset and not a factor, though changes within a host were good to 28%."], "members": [{"member": "(+2/+1)", "note": "It lies on site 2 of Ga's 2 kinds (6 O at a mean 2.00 Å in the crystal).", "HSE06": 0.77, "DD-r²SCAN": 0.82, "HISS": 0.86, "r²SCAN": 0.68}, {"member": "(+1/0)", "note": "It lies on site 2 of Ga's 2 kinds (6 O at a mean 2.00 Å in the crystal).", "DD-r²SCAN": 0.83, "HISS": 0.86, "r²SCAN": 0.72}]}, {"quantity": "the classical barrier to capturing an electron, in eV, where the level is in the gap and the curves give one under 2.5", "methods_and_checks": ["DFT, in supercells of 120 to 224 sites, with the screened hybrid HSE06, r²SCAN with 1/ε∞ of exact exchange (DD-r²SCAN), the middle-range hybrid HISS and plain r²SCAN. Each has its own band edges and its own curves, along the line between the two charges' minima. A small v is a vacancy. These missed their lab check: half of 16 in HSE06 were 0.12 to 2.3 eV where the measured activation energy is under 0.09, so a high one doesn't show that the real capture is slow."], "members": [{"member": "(+2/+1)", "note": "It lies on site 2 of Ga's 2 kinds (6 O at a mean 2.00 Å in the crystal)."}, {"member": "(+1/0)", "note": "It lies on site 2 of Ga's 2 kinds (6 O at a mean 2.00 Å in the crystal)."}]}, {"quantity": "the classical barrier to capturing a hole, in eV, where the level is in the gap and the curves give one under 2.5", "methods_and_checks": ["DFT, in supercells of 120 to 224 sites, with the screened hybrid HSE06, r²SCAN with 1/ε∞ of exact exchange (DD-r²SCAN), the middle-range hybrid HISS and plain r²SCAN. Each has its own band edges and its own curves, along the line between the two charges' minima. A small v is a vacancy. These missed their lab check: half of 16 in HSE06 were 0.12 to 2.3 eV where the measured activation energy is under 0.09, so a high one doesn't show that the real capture is slow."], "members": [{"member": "(+2/+1)", "note": "It lies on site 2 of Ga's 2 kinds (6 O at a mean 2.00 Å in the crystal).", "HSE06": 0.03, "r²SCAN": 0.01}, {"member": "(+1/0)", "note": "It lies on site 2 of Ga's 2 kinds (6 O at a mean 2.00 Å in the crystal). DD-r²SCAN's and HISS's rest on an extended curve."}]}]}